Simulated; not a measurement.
{"formula": "Fe1.5Rh0.5O3", "space_group": "R-3c", "property": "random alloy", "of": {"alloy": "(Fe1-xRhx)2O3", "x": 0.25}, "method": {"name": "r²SCAN+U (U = 2.5 eV on Fe) on a special quasirandom cell of 60 atoms, at 0 K and without the entropy of mixing; the gap is HSE06's without spin–orbit coupling, from that cell's highest filled level to its lowest empty one", "program": "The DFT code, and icet 4.0 for the arrangement", "known_error": "In our tests on 44 magnetic insulators of 3d metals, HSE06 missed the measured gap, mostly an edge of absorption, by 0.7 eV on average, and was usually too wide."}, "notes": ["The gap is that of one small arrangement, whose outermost levels may lie on a few atoms, so it can differ in a larger cell.", "r²SCAN+U can choose the wrong magnetic order for an end member, or give one to a crystal that really has none.", "The distances are means over each shared site's 6 nearest atoms.", "The formation energy is relative to Fe's fitted energy, fcc Rh and O₂'s fitted energy."], "structure": {"cell": {"a": 5.073, "c": 13.844}, "sites": [[{"Fe": 0.75, "Rh": 0.25}, "12c", 0, 0, 0.1477], ["O", "18e", 0.3055, 0, 0.25]], "relaxed_in": "r²SCAN+U", "starting_structure": "one between the relaxed Fe2O3 and Rh2O3, both begun in the structure of Fe2O3, which is a measured one from the Crystallography Open Database"}, "values": {"band_gap_eV": 2.34, "mixing_energy_meV_per_atom": 17.0, "interaction_parameter_eV_per_shared_site": 0.226, "formation_energy_eV_per_atom": -1.504, "net_spin_moment_μB_per_atom": 0.0, "mean_sizes_of_spin_moments_in_atomic_spheres_μB": {"Fe": 3.88, "Rh": 0.06, "O": 0.06}, "density_g_per_cm3": 5.92, "volume_Å3_per_atom": 10.28, "volume_above_vegards_law_percent": 0.3, "mean_nearest_neighbour_distances_Å": {"Fe–O": 2.04, "Rh–O": 2.05}}, "ground_state": {"method": "r²SCAN+U", "program": "dft", "energy_above_hull_meV_per_atom": 19}, "notes_on_the_results": {"notes": ["The cell's spins were started in the antiferromagnetic order that was found for Fe2O3. No other start was tried, so a lower state may exist, and a real alloy's spins may be disordered. The mixing energy is taken from each end member's own lowest state, which for Rh2O3 has no moments.", "The search for the arrangement kept half of the Rh atoms on the sites of each direction of spin, as a random alloy has them on average.", "The structure is the supercell's average, in Fe2O3's symmetry, and the atoms lie up to 0.14 Å from its sites. A learned potential took the relaxation's first steps, and DFT finished it."]}, "run_times": {"this_property": ["r²SCAN+U single point, 18 runs: from 4 s (10 atoms, 108 k-points, spin-polarised, light settings) to 15 s (10 atoms, 432 k-points, spin-polarised) on 4 vCPUs, summing to 2.4 min.", "r²SCAN+U single point (60 atoms, 4×4×4 k-mesh, spin-polarised): 5.5 min on 16 vCPUs (Intel Xeon).", "r²SCAN+U relaxation (10 atoms, 108 k-points, spin-polarised, 5 steps): 8 s on 4 vCPUs (Intel Xeon 6975P-C).", "r²SCAN+U relaxation, 2 runs (spin-polarised): 4 s (10 atoms, 108 k-points, 6 steps) and 9.7 min (60 atoms, 36 k-points, 5 steps) on 16 vCPUs.", "r²SCAN+U single point with band energies, 3 runs (10 atoms, 432 k-points, spin-polarised): from 12 s (bands at 61 k-points) to 25 s (bands at 94 k-points) on 4 vCPUs, summing to 59 s.", "r²SCAN+U single point with band energies, 3 runs (60 atoms, 4×4×4 k-mesh, spin-polarised): from 2.5 min (bands at 15 k-points) to 29 min (bands at 96 k-points) on 16 vCPUs (Intel Xeon), summing to 40 min.", "The learned potential PET-MAD, first guess at the structure, which DFT may not use (10 atoms): 12 s on 4 vCPUs (AMD EPYC).", "r²SCAN single point, 3 runs (10 atoms): from 8 s (108 k-points, spin-polarised) to 11 s (8×8×8 k-mesh) on 4 vCPUs (Intel Xeon), summing to 28 s.", "r²SCAN relaxation (10 atoms, 6×6×6 k-mesh, 6 steps): 13 s on 4 vCPUs (Intel Xeon).", "r²SCAN single point with band energies, 3 runs (10 atoms, 432 k-points): from 11 s (bands at 11 k-points) to 22 s (bands at 162 k-points) on 4 vCPUs (Intel Xeon), summing to 47 s.", "The learned potential PET-OMat, relaxations of the shaken end members, with the choice of their supercell (60 atoms): 20 s on 4 vCPUs (AMD EPYC).", "icet and the learned potential PET-OMat, search for a special quasirandom structure, and its relaxation to start DFT from, 2 runs (60 atoms): 25 to 43 s each on 4 vCPUs (AMD EPYC).", "HSE06 single point with band energies (60 atoms, 8 k-points, bands at 3 k-points, spin-polarised): 2.6 min on 32 vCPUs (Intel Xeon).", "Together these used 17 vCPU-hours.", "Its runs, timed or not, include those on its pure end members."]}}